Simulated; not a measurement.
{"formula": "MgSnAsP", "space_group": "Cc", "property": "surface energy and band edges", "of": {"face": "(0 1 0)", "termination": "SnAsP, with Mg at 0.09 Å beneath it as cut"}, "method": {"name": "r²SCAN+rVV10 on a slab, with HSE06 for the band edges that are marked so", "program": "dft", "known_error": "In our tests on ten faces, ionisation energies were on average 0.4 eV off in HSE06 and 0.8 in r²SCAN, and up to 1.1 and 1.7 too low (MgO), and seven faces' affinities 0.3 and 0.4 eV off on average, and up to 0.9 and 1.2; the surface energy is untested."}, "notes": ["The band edges are the crystal's own, and leave out the face's states in the gap.", "The cut breaks 4.1 Mg–As (2.61 Å) and 4.1 Sn–P (2.52 Å) bonds per nm², for the two new faces together.", "The slab is bare and stoichiometric. A learned potential (PET-OMat) chose its cut and starting positions, from which r²SCAN+rVV10 relaxed it, with its middle held. A reconstruction may have been missed.", "The values leave out spin–orbit coupling.", "The remaining notes are on the crystal's structure and ground state.", "The gap in r²SCAN+rVV10 is typically 20 to 30% too narrow, by our tests."], "values": {"surface_energy_J_per_m2": 0.82, "ionisation_energy_eV": 5.46, "electron_affinity_eV": 4.09, "ionisation_energy_hse06_eV": 5.64, "electron_affinity_hse06_eV": 3.95, "gap_at_face_eV": 1.16, "empty_surface_states_below_conduction_bottom_eV": 0.21, "tensile_surface_stress_averaged_over_directions_N_per_m": 0.5, "outer_atoms_move_out_from_slab_middle_A": {"As": 0.15, "P": 0.28, "Sn": -0.45}}, "structure": {"cell": {"a": 8.455, "b": 8.457, "c": 7.181, "beta": 125.78}, "sites": [["Mg", "4a", 0, 0.1332, 0], ["Sn", "4a", 0.0102, 0.3784, 0.5001], ["As", "4a", 0.131, 0.1234, 0.7495], ["P", "4a", 0.1301, 0.3782, 0.2507]], "relaxed_in": "r²SCAN+rVV10", "starting_structure": "a calculated one from the Open Quantum Materials Database", "slab": {"atoms": 40, "thickness_A": 21.1, "surface_cell": {"a": 7.18, "b": 7.21, "gamma": 108.1}}}, "ground_state": {"method": "r²SCAN+rVV10", "program": "dft", "energy_above_hull_meV_per_atom": 2, "magnetic_order": "none"}, "notes_on_the_results": {"notes": ["Another cut of this face gives 0.85 J/m²."]}, "run_times": {"this_property": ["The learned potential PET-OMat, first guess at the structure, which DFT may not use (8 atoms): 13 s on 4 vCPUs (AMD EPYC).", "The learned potential PET-OMat, screening and relaxations of candidate slabs, 4 runs (at most 128 atoms): from 57 s (1 face) to 3.2 min (14 faces) on 16 vCPUs (AMD EPYC), summing to 6.8 min.", "r²SCAN+rVV10 relaxation in a fixed cell, 14 runs (cell with vacuum): from 16 s (24 atoms, 9 k-points, 4 steps) to 4.5 min (64 atoms, 24 k-points, 7 steps) on 16 vCPUs (AMD EPYC), summing to 19 min.", "r²SCAN+rVV10 single point, 7 runs: from 11 s (8 atoms, 54 k-points) to 36 s (24 atoms, 9 k-points, cell with vacuum) on 4 vCPUs (AMD EPYC), summing to 2.4 min.", "r²SCAN+rVV10 single point, 29 runs: from 7 s (16 atoms, 30 k-points) to 3.0 min (64 atoms, 40 k-points, cell with vacuum) on 16 vCPUs (AMD EPYC), summing to 29 min.", "r²SCAN+rVV10 single point with band energies, 4 runs (cell with vacuum): from 55 s (40 atoms, 9 k-points, bands at 20 k-points) to 2.7 min (64 atoms, 15 k-points, bands at 22 k-points) on 16 vCPUs (AMD EPYC), summing to 6.1 min.", "r²SCAN+rVV10 single point with band energies, 2 runs (8 atoms, bands at 1 k-point): 7 s (32 k-points) and 11 s (75 k-points) on 4 vCPUs (AMD EPYC).", "HSE06 single point with band energies (8 atoms, 75 k-points, bands at 3 k-points): 31 s on 16 vCPUs (AMD EPYC).", "HSE06 single point, 6 runs (cell with vacuum): from 28 s (24 atoms, 4 k-points) to 3.0 min (48 atoms, 6 k-points) on 16 vCPUs (AMD EPYC), summing to 9.7 min.", "Together these used 19 vCPU-hours.", "These runs were for 7 cuts of its faces together."]}}